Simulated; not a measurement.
{"formula": "Sc3CrRu4", "space_group": "P4/mmm", "property": "plasma frequency and Fermi velocity", "method": {"name": "r²SCAN", "program": "The DFT code and BoltzTraP2 26.3.1", "known_error": "In our tests on 28 metals, its plasma frequencies missed the measured ones by 13% in the median and were mostly too high, most of all in the magnets Fe and FeSn, at 1.7 and 2.6 times the measured."}, "notes": ["BoltzTraP2 interpolated the bands from 2607 irreducible k-points. The sums over the Fermi surface are at 300 K, without spin–orbit coupling, averaged over magnetic domains. The plasma frequency is Drude's, unscreened. All electrons are taken to have one mean free path λ, which isn't calculated. Correlations that make electrons heavier are left out.", "These are the figures of the magnetic order that is given, and can change much with that order.", "The remaining notes are on the crystal's structure and ground state.", "r²SCAN puts the magnetic metals Cr, Fe and Co too low in energy beside many of their compounds, so one that has been made can seem unstable, most of all where that element is among its competing phases.", "r²SCAN can give a metal moments that are too large, or that the real one lacks, and can choose the wrong order."], "structure": {"cell": {"a": 3.13, "c": 12.621}, "sites": [["Sc", "1a", 0, 0, 0], ["Sc", "2g", 0, 0, 0.2546], ["Cr", "1b", 0, 0, 0.5], ["Ru", "2h", 0.5, 0.5, 0.1292], ["Ru", "2h", 0.5, 0.5, 0.3881]], "relaxed_in": "r²SCAN", "starting_structure": "a calculated one from the Alexandria database"}, "values": {"plasma_frequency_eV": 4.82, "rms_fermi_velocity_1e5_m_per_s": 4.45, "resistivity_times_mean_free_path_1e-16_ohm_m2": 11.2, "lowest_plasma_frequency_eV": 3.38, "highest_plasma_frequency_eV": 5.4, "resistivity_times_mean_free_path_along_best_axis_1e-16_ohm_m2": 9.38, "resistivity_times_mean_free_path_along_worst_axis_1e-16_ohm_m2": 18.4}, "ground_state": {"method": "r²SCAN", "program": "dft", "energy_above_hull_meV_per_atom": 46, "magnetic_order": "antiferromagnetic"}, "notes_on_the_results": {"notes": ["The plasma frequency is 5.40 eV in the ab plane and 3.38 along c, with a root mean square of 4.82. On their own k-mesh, these sums have 0.70 states per eV and atom at the Fermi level.", "The resistivity times λ is 9.38 × 10⁻¹⁶ Ω m² in the ab plane and 18.4 along c, with a harmonic mean of 11.2."]}, "run_times": {"this_property": ["r²SCAN single point with band energies, 17 runs (16 atoms, 360 k-points, spin-polarised): from 37 s (bands at 372 k-points) to 82 s (bands at 320 k-points) on 16 vCPUs (AMD EPYC), summing to 19 min.", "BoltzTraP2, band interpolation and Boltzmann transport, 5 runs (16 atoms, 26 bands): from 9 s (64 irreducible k-points) to 61 s (2,607 irreducible k-points) on 4 vCPUs (AMD EPYC), summing to 1.9 min.", "Together these used 5.1 vCPU-hours."]}}